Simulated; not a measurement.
{"formula": "NaTc2Br8", "space_group": "P-1", "property": "relaxed structure and formation energy", "method": {"name": "r²SCAN+rVV10", "program": "dft", "known_error": "On compounds with a large volume per atom in our tests, it missed measured formation enthalpies by 0.06 eV per atom and volumes by 1.7% on average. Its competing phases and elements may have used any of our builds. Put on one zero, their energies agreed within 0.13 meV per atom in nine of ten, but about one magnetic run in fifty ended in another state."}, "notes": ["DFT took every step of the relaxation. No distortion of lower symmetry was looked for, except any that an order of spins or orbitals brings, so the crystal may be unstable against one.", "The hull is built from a list of measured and predicted phases of these elements, in the same method. Most of those were relaxed by a learned potential and then loosely by DFT, which in a few left the potential's cell as it was.", "In our tests the cohesive energies of 22 transition metals missed by 0.4 eV per atom on average, and a compound carries its elements' errors in proportion.", "The density takes Tc's mass number as 98.", "A label such as Br1 counts that element's sites, in the structure's order.", "The formation energy is relative to bcc Na, hcp Tc and solid Br₂.", "Our list of phases has no other structure of this formula, so none was compared.", "Technetium has no stable isotope, so this crystal is radioactive.", "Its gap is called direct or indirect in the zone of the magnetic cell, which is twice as large as the crystal's primitive cell and folds its bands.", "Without a U, the gap in r²SCAN+rVV10 of a compound with moments on an open d shell can be several times too narrow.", "r²SCAN+rVV10 can choose the wrong magnetic order, or give one to a crystal that really has none."], "caution": "Some of these results are doubtful; see the notes after them.", "values": {"formation_energy_eV_per_atom": -0.737, "energy_above_hull_meV_per_atom": 41, "cohesive_energy_eV_per_atom": 3.13, "band_gap_eV": 0.59, "gap_is_direct": false, "least_direct_gap_eV": 0.68, "density_g_per_cm3": 4.62, "volume_Å3_per_atom": 28.02, "magnetic_order": "antiferromagnetic", "kind_of_order_is_decided_in_this_method": true, "net_moment_μB_per_formula_unit": 0.0, "dimensions_of_bonding": 3, "is_polar": false, "nearest_neighbours_Å": {"Tc–Br": 2.44, "Na–Br": 2.85}, "neighbours": {"Na": "6 Br (2 at 2.85, 2 at 2.89 and 2 at 2.97 Å) [NaBr₆ octahedron, angles 81 to 99°]", "Tc": "6 Br at 2.44 to 2.62 Å [TcBr₆ octahedron, angles 82 to 96°]", "Br1": "2 Tc at 2.49 and 2.57 Å (87° apart)", "Br2": "1 Tc at 2.44 Å and 1 Na at 2.89 Å", "Br3": "1 Tc at 2.49 Å and 1 Na at 2.85 Å", "Br4": "2 Tc at 2.60 and 2.62 Å (98° apart) and 1 Na at 2.97 Å"}, "shortest_distances_of_other_pairs_Å": {"Tc–Tc": 3.48}, "lowest_mixture_of_other_formulas": [{"formula": "TcBr4", "space_group": "Pbca", "share_of_atoms": 0.795, "formation_energy_eV_per_atom": -0.566, "structure_is_from": "the Materials Project"}, {"formula": "NaBr", "space_group": "Fm-3m", "share_of_atoms": 0.182, "formation_energy_eV_per_atom": -1.8, "structure_is_from": "the Materials Project"}, {"formula": "Tc", "share_of_atoms": 0.023}], "energy_above_that_mixture_meV_per_atom": 41}, "structure": {"cell": {"a": 6.373, "b": 7.176, "c": 7.675, "alpha": 102.1, "beta": 91.91, "gamma": 114.96}, "sites": [["Na", "1a", 0, 0, 0], ["Tc", "2i", 0.2322, 0.4948, 0.6213], ["Br", "2i", 0.1951, 0.7417, 0.4364], ["Br", "2i", 0.2248, 0.7241, 0.9033], ["Br", "2i", 0.2954, 0.2557, 0.7874], ["Br", "2i", 0.314, 0.2819, 0.3361]], "relaxed_in": "r²SCAN+rVV10", "before_relaxation": {"source": "a calculated one from the Alexandria database", "space_group": "P-1", "cell": {"a": 6.47, "b": 7.426, "c": 7.977, "alpha": 101.09, "beta": 91.58, "gamma": 113.63}, "sites": [["Na", "1a", 0, 0, 0], ["Tc", "2i", 0.2309, 0.4914, 0.618], ["Br", "2i", 0.1859, 0.7324, 0.4397], ["Br", "2i", 0.2147, 0.7096, 0.8874], ["Br", "2i", 0.2865, 0.252, 0.7793], ["Br", "2i", 0.3255, 0.2985, 0.3427]]}}, "notes_on_the_results": {"notes": ["Through its 6 Br, Na shares corners with 8 Tc. Through its 6 Br, Tc shares edges with 2 Tc, and corners with 4 Na.", "Started from a learned potential's guess instead, DFT relaxes the crystal into another form, which isn't clearly lower."]}, "run_times": {"relaxation_and_ground_state": ["The learned potential PET-MAD, first guess at the structure, which DFT may not use (11 atoms): 13 s on 4 vCPUs (Intel Xeon).", "r²SCAN+rVV10 single point, 64 runs (spin-polarised): from 5 s (11 atoms, 60 k-points, light settings) to 47 s (22 atoms, 72 k-points) on 16 vCPUs, summing to 17 min.", "r²SCAN+rVV10 single point, 2 runs (11 atoms, 48 k-points, light settings): 9 to 12 s each on 4 vCPUs (Intel Xeon).", "r²SCAN+rVV10 relaxation, 10 runs (spin-polarised): from 14 s (11 atoms, 48 k-points, 2 steps) to 2.8 min (44 atoms, 36 k-points, 11 steps) on 16 vCPUs (Intel Xeon), summing to 12 min.", "r²SCAN+rVV10 single point with band energies, 2 runs (22 atoms, 72 k-points, spin-polarised): 63 s (bands at 37 k-points) and 84 s (bands at 101 k-points) on 16 vCPUs (Intel Xeon).", "Together these used 8.3 vCPU-hours."]}}